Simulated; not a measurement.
{"formula": "Sr2CuO3", "space_group": "Immm", "property": "magnetic ordering temperature, exchange couplings and magnons", "method": {"name": "r²SCAN linear response, with a classical Monte Carlo", "program": "The DFT code and UppASD 6.0.2", "known_error": "On insulators it came within a fifth of the measured ordering temperature for 10 of 16 in our first test, but within a quarter for only 3 of 11 in a second, where it gave 0.5 to 5 times the measured one."}, "notes": ["The spins are turned slightly, with all the electrons free to relax, and the energy is mapped on E = −Σ J e·e over pairs of unit vectors, so a positive J favours parallel spins.", "The response is on a k-mesh of 108 points, with 132 empty bands and a smearing of 0.05 eV.", "The Curie–Weiss temperature is much rougher than an ordering temperature, and can have the wrong sign where couplings compete.", "A coupling's neighbours are the number of such pairs that an atom of its first site has, on average.", "With the same couplings, quantum spins S would have mean-field and Curie–Weiss temperatures (S + 1)/S times as large as these classical ones.", "On Cu, r²SCAN's magnons are probably too high, as Sr₂CuO₂Cl₂'s are by over half.", "The remaining notes are on the crystal's structure and ground state.", "r²SCAN can choose the wrong magnetic order, or give one to a crystal that really has none."], "caution": "Some of these results are doubtful; see the notes after them.", "structure": {"cell": {"a": 3.51, "b": 3.915, "c": 12.639}, "sites": [["Sr", "4i", 0, 0, 0.3528], ["Cu", "2a", 0, 0, 0], ["O", "2d", 0.5, 0, 0.5], ["O", "4i", 0, 0, 0.1544]], "relaxed_in": "r²SCAN", "starting_structure": "a measured one from the Crystallography Open Database"}, "values": {"neel_temperature_K": null, "mean_field_temperature_K": 467, "curie_weiss_temperature_K": -345, "model_keeps_the_order": true, "magnon_bandwidth_meV": 498, "fastest_magnon_speed_km_per_s": 290, "mean_spins_with_what_they_induce_μB": {"Cu": 0.55}, "chief_couplings": [{"pair": "Cu–Cu", "distance_Å": 3.51, "neighbours": 2, "spins": "opposed", "J_meV": -0.4}, {"pair": "Cu–Cu", "distance_Å": 3.92, "neighbours": 2, "spins": "opposed", "J_meV": -51.6}, {"pair": "Cu–Cu", "distance_Å": 7.83, "neighbours": 2, "spins": "parallel", "J_meV": 8.2}, {"pair": "Cu–Cu", "distance_Å": 8.8, "neighbours": 8, "spins": "half opposed", "J_meV": -0.01}]}, "measured": ["The measured magnetic order is antiferromagnetic, doubling the 3.5 Å and 3.9 Å axes, by neutron diffraction, on a single crystal, at low temperature (Kojima et al., arXiv:cond-mat/9701091, 1997).", "The measured Néel temperature is 5.41 K, by neutron diffraction, on a single crystal (Kojima et al., arXiv:cond-mat/9701091, 1997).", "A real order can be non-collinear, or repeat over a longer distance than any of the few arrangements that are calculated."], "ground_state": {"method": "r²SCAN", "program": "dft", "energy_above_hull_meV_per_atom": 0, "magnetic_order": "antiferromagnetic"}, "notes_on_the_results": {"notes": ["In this calculation it is an insulator.", "All of one atom's couplings add up to: Cu +121 meV. In such a sum each counts as positive where it favours this order. The model fades them out between 7 and 14 Å, and each sum is of the faded ones, though the chief couplings are given whole. In the model, parallel spins lie 105 meV per spin above this order, with the structure held.", "In the model this order is stable against every small turn, so no spiral, canting or other order lies lower.", "In a classical Monte Carlo (UppASD) it orders at 47 K, against 467 K in mean field. Its couplings of over a twentieth of the strongest join the spins only into chains. The Monte Carlo's figure then rests on what little holds the order together, and on the shape of the sample that was simulated, so it isn't given as a value. Whether and where the real crystal orders would also depend on quantum fluctuations and on the anisotropy, which is left out.", "The magnons are from linear spin-wave theory without anisotropy. The long waves' speed in the slowest direction couldn't be settled.", "The remaining notes are on the crystal's structure and ground state.", "Without a U, the gap in r²SCAN of a compound with moments on an open d shell can be several times too narrow."]}, "run_times": {"this_property": ["r²SCAN single point (12 atoms, 90 k-points, spin-polarised, light settings): 22 s on 4 vCPUs (AMD EPYC).", "r²SCAN single point with exchange couplings (12 atoms, 108 k-points, spin-polarised): 62 s on 16 vCPUs (AMD EPYC).", "UppASD, classical Heisenberg Monte Carlo temperature scan with the model's ground state and spin waves (2 spins and 134 couplings per cell, supercells of some thousands of spins): 16 s on 16 vCPUs (AMD EPYC).", "Together these used 22 vCPU-minutes."]}}